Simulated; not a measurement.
{"formula": "Pd2PbBi", "space_group": "Cmc2_1", "property": "relaxed structure and formation energy", "method": {"name": "r²SCAN", "program": "dft", "known_error": "On compounds other than oxides and halides in our tests, it missed measured formation enthalpies by 0.06 eV per atom and volumes by 1.6% on average. Its competing phases and elements may have used any of our builds. Put on one zero, their energies agreed within 0.13 meV per atom in nine of ten, but about one magnetic run in fifty ended in another state."}, "notes": ["A learned potential took the relaxation's first steps, and DFT finished it. No distortion of lower symmetry was looked for, except any that an order of spins or orbitals brings, so the crystal may be unstable against one.", "The values with spin–orbit coupling rest on a further run, with no atom moved. All the others leave it out. In our tests on four compounds of Pb, formation energies lay 0.12 eV per atom below measured enthalpies on average without the coupling, and 0.03 below with it.", "The hull is built from a list of measured and predicted phases of these elements, in the same method. Most of those were relaxed by a learned potential and then loosely by DFT, which in a few left the potential's cell as it was.", "In our tests the cohesive energies of 22 transition metals missed by 0.4 eV per atom on average, and a compound carries its elements' errors in proportion.", "Without spin–orbit coupling, which lowers free atoms of Tl, Pb, Bi and Po, the cohesive energy is too high.", "The states at the Fermi level are averaged over about 0.1 eV.", "A label such as Pd1 counts that element's sites, in the structure's order.", "The formation energy is relative to fcc Pd (ferromagnetic in r²SCAN, unlike the real metal; the moments lower that metal by about 10 meV per Pd atom), fcc Pb and rhombohedral Bi."], "structure": {"cell": {"a": 8.734, "b": 7.281, "c": 10.649}, "sites": [["Pd", "4a", 0, 0.0839, 0], ["Pd", "4a", 0, 0.3285, 0.4958], ["Pd", "8b", 0.2457, 0.3769, 0.6693], ["Pb", "4a", 0, 0.1207, 0.731], ["Pb", "4a", 0, 0.3663, 0.2243], ["Bi", "8b", 0.2264, 0.3775, 0.9464]], "relaxed_in": "r²SCAN", "before_relaxation": {"source": "a calculated one from the Materials Project", "space_group": "Cmc2_1", "cell": {"a": 8.729, "b": 7.292, "c": 10.66}, "sites": [["Pd", "4a", 0, 0.0829, 0], ["Pd", "4a", 0, 0.3274, 0.4957], ["Pd", "8b", 0.2453, 0.3783, 0.6691], ["Pb", "4a", 0, 0.1209, 0.7313], ["Pb", "4a", 0, 0.3654, 0.2255], ["Bi", "8b", 0.2255, 0.3773, 0.9466]]}}, "values": {"formation_energy_eV_per_atom": -0.279, "energy_above_hull_meV_per_atom": 16, "cohesive_energy_eV_per_atom": 3.6, "band_gap_eV": 0.0, "states_at_fermi_level_per_eV_per_atom": 0.36, "unenhanced_sommerfeld_coefficient_mJ_per_K2_per_mol_of_atoms": 0.86, "density_g_per_cm3": 12.34, "volume_Å3_per_atom": 21.16, "magnetic_order": "none", "formation_energy_with_spin_orbit_eV_per_atom": -0.226, "band_gap_with_spin_orbit_eV": 0.0, "states_at_fermi_level_with_spin_orbit_per_eV_per_atom": 0.37, "dimensions_of_bonding": 3, "is_polar": true, "nearest_neighbours_Å": {"Pd–Pd": 2.85, "Pd–Bi": 2.87, "Pd–Pb": 2.88}, "neighbours": {"Pd1": "3 Pd (2 at 2.88 and 1 at 3.00 Å), 3 Pb (2 at 2.88 and 1 at 3.15 Å) and 4 Bi (2 at 2.88 and 2 at 2.97 Å)", "Pd2": "3 Pd (2 at 2.85 and 1 at 3.00 Å), 4 Bi (2 at 2.87 and 2 at 2.96 Å) and 3 Pb (1 at 2.90, 1 at 2.93 and 1 at 3.29 Å)", "Pd3": "2 Pd at 2.85 and 2.88 Å, 4 Pb (1 at 2.90, 1 at 2.91 and 2 at 2.92 Å) and 3 Bi (1 at 2.96, 1 at 2.98 and 1 at 3.02 Å)", "Pb1": "7 Pd (2 at 2.88, 4 at 2.92 and 1 at 2.93 Å), 1 Pb at 3.55 Å and 2 Bi at 3.56 Å", "Pb2": "7 Pd at 2.90 to 3.29 Å, 1 Pb at 3.55 Å and 4 Bi (2 at 3.56 and 2 at 3.60 Å)", "Bi": "7 Pd at 2.87 to 3.02 Å and 3 Pb (2 at 3.56 and 1 at 3.60 Å)"}, "shortest_distances_of_other_pairs_Å": {"Bi–Bi": 3.66}, "lowest_mixture_of_other_formulas": [{"formula": "Pd3PbBi2", "space_group": "Cmcm", "share_of_atoms": 0.75, "formation_energy_eV_per_atom": -0.296, "structure_is_by_analogy": true}, {"formula": "PdPb", "space_group": "Pnma", "share_of_atoms": 0.25, "formation_energy_eV_per_atom": -0.289, "structure_is_by_analogy": true}], "energy_above_that_mixture_meV_per_atom": 15}, "notes_on_the_results": {"notes": ["The crystal lies 16 meV per atom above another structure of this formula, one built by analogy with a form of Pd₂SnBi, in space group Pmmn. That structure has a formation energy of −0.295 eV per atom and 22.3 Å³ per atom, and is listed with 8 atoms in its primitive cell. On its own mesh of k-points, that structure's gap is zero in r²SCAN.", "No lower state came from starting with parallel spins."]}, "run_times": {"relaxation_and_ground_state": ["r²SCAN single point, 5 runs (16 atoms): from 33 s (108 k-points, light settings) to 67 s (108 k-points, spin-polarised, light settings) on 4 vCPUs (Intel Xeon), summing to 4.5 min.", "r²SCAN relaxation (16 atoms, 144 k-points, 6 steps): 1.7 min on 4 vCPUs (Intel Xeon).", "r²SCAN single point with band energies (16 atoms, 144 k-points, bands at 145 k-points): 4 s on one H100 GPU.", "r²SCAN single point with density of states (16 atoms, 75 k-points, 600-point k-mesh for the density of states): 96 s on 4 vCPUs (Intel Xeon).", "r²SCAN+SOC single point with density of states (16 atoms, 75 k-points, 600-point k-mesh for the density of states): 66 s on 16 vCPUs (AMD EPYC).", "Together these used 49 vCPU-minutes and 4 s of an H100."]}}